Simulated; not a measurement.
{"formula": "Np5PS4", "space_group": "I4/m", "property": "magnetic ground state among collinear orders", "method": {"name": "r²SCAN", "program": "dft", "known_error": "On compounds of Ce, Yb and the actinides in our tests, it told rightly whether a magnet has a net moment or is an antiferromagnet in 29 of 41, and gave moments to 30 of 43 that have no magnetic order."}, "notes": ["The moments are spins alone, and a site's is that within a sphere whose radius is about 0.4 of its atom's shortest bond.", "A label such as Np1 counts that element's sites, in the structure's order.", "The values with spin–orbit coupling rest on a further run, with no atom moved and the spins started along c. All the others leave it out. A small change in an actinide's spin doesn't show that the coupling matters little.", "A partly filled 5f shell has several states in r²SCAN, and a calculation can end in one that is up to 0.1 eV per atom above the lowest, with another gap and another ranking of the magnetic orders. In our tests, r²SCAN's volumes for metals with moments on uranium, plutonium or americium ran from 6% too small to 15% too large.", "The moments on neptunium are the spins alone, without the orbital moment, which opposes the spin and is usually as large or larger. The real moments on neptunium, and their order, may be quite different, and in many such metals they vanish.", "The fillings of the 5f orbitals in these states weren't compared, so some of the difference between them may not be a coupling of the spins.", "DFT can miss strong correlation in the 5f bands of neptunium, so the real states at the Fermi level may be quite different.", "r²SCAN can give a metal moments that are too large, or that the real one lacks, and can choose the wrong order."], "caution": "Some of these results are doubtful; see the notes after them.", "values": {"magnetic_order": "antiferromagnetic", "kind_of_order_is_decided_in_this_method": true, "net_moment_μB_per_formula_unit": 0.0, "site_moments_μB": {"Np1": [3.57, -3.57], "Np2": [3.65, -3.65]}, "with_spin_orbit": {"sizes_of_spin_moments_μB": {"Np": 3.44}, "net_spin_moment_μB_per_formula_unit": 0.18}, "without_it_on_the_same_k_points": {"sizes_of_spin_moments_μB": {"Np": 3.63}, "net_spin_moment_μB_per_formula_unit": 0.29}, "list_of_orders_from_another_structure_or_filling": [{"order": "the ground state's order (spins opposed in half of the Np2–Np2 pairs at 3.98 Å, half at 4.00 Å, all at 5.68 Å and all of the Np1–Np2 pairs at 5.69 Å)", "energy_meV_per_magnetic_atom": -116}, {"order": "spins opposed in none of the Np2–Np2 pairs at 3.98 Å, half at 4.00 Å, half at 5.68 Å and half of the Np1–Np2 pairs at 5.69 Å", "energy_meV_per_magnetic_atom": -73}, {"order": "spins opposed in all of the Np2–Np2 pairs at 3.98 Å, all at 4.00 Å, half at 5.68 Å and half of the Np1–Np2 pairs at 5.69 Å", "energy_meV_per_magnetic_atom": -58}, {"order": "parallel spins", "energy_meV_per_magnetic_atom": 0}]}, "structure": {"cell": {"a": 8.987, "c": 5.683}, "sites": [["Np", "2a", 0, 0, 0], ["Np", "8h", 0.2012, 0.4001, 0], ["P", "2b", 0, 0, 0.5], ["S", "8h", 0.0997, 0.6993, 0]], "relaxed_in": "r²SCAN", "starting_structure": "a calculated one from the Alexandria database"}, "ground_state": {"method": "r²SCAN", "program": "dft", "energy_above_hull_meV_per_atom": 2}, "notes_on_the_results": {"notes": ["By their coarse meshes of k-points, the list's energies can be several meV off.", "Spins are opposed in half of the Np1–Np2 pairs at 4.02 Å and in half of the Np2–Np2 pairs at 4.02 Å. The spins form alternating (101) layers, 1.0 Å apart. The pairs that S bridges at over 140° are Np–S–Np at 5.69 Å (179 to 180°), all opposed.", "This is the lowest state found from 13 collinear starts. The list's distances and energies, per Np, are from rougher runs with fewer k-points, on the structure to which parallel spins first relaxed. With the full k-points, this state lies 29 meV per Np below parallel spins. The list leaves out further states, from −7.0 up.", "Parallel spins gain 87 meV per Np by a distortion that changes the crystal's symmetry, to which an opposed order led, and the comparison allows for that. Much of that gain may come from another filling of the f orbitals, and not from the atoms' moves.", "In its magnetic order, a distortion strains the crystal by up to 0.7% and shifts atoms by up to 0.01 Å, which is averaged out in the structure that is given.", "The list is from before parallel spins gained 87 meV per Np, so its differences hold much of that gain, and aren't couplings of the spins."]}}